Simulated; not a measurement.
{"formula": "Rb", "space_group": "Im-3m", "property": "relaxed structure and ground state", "method": {"name": "optB88-vdW", "program": "VASP 6.6.1", "in_general": "The crystal is relaxed with density functional theory in VASP, a plane-wave PAW code, using optB88-vdW, a nonlocal van der Waals functional, with spin. DFT starts from a learned potential's guess (PET-MAD or PET-OMat) where that lies near the starting structure, and from the starting structure too where the guess goes far. A few collinear magnetic orders are tried wherever a moment survives, and the relaxation keeps the starting symmetry unless such an order lowers it. All this is at 0 K, for perfectly ordered crystals, without zero-point energy, spin–orbit coupling or a Hubbard U. VASP gives the energies, forces and stresses, and our own optimiser moves the atoms and the cell, with the stress corrected for the finite cutoff."}, "values": {"volume_Å3_per_atom": 83.1, "density_g_per_cm3": 1.71, "formation_energy_eV_per_atom": 0.0, "band_gap_eV": 0.0, "magnetic_order": "none"}, "structure": {"cell": {"a": 5.498}, "sites": [["Rb", "2a", 0, 0, 0]], "relaxed_in": "optB88-vdW", "starting_structure": "a measured one from the Crystallography Open Database", "before_relaxation": {"space_group": "Im-3m", "cell": {"a": 5.609}, "sites": [["Rb", "2a", 0, 0, 0]]}}, "measured": ["Measured at 77 K: a = 5.609 Å (Kelly and Pearson, Canadian Journal of Physics, 1955; COD 9012877). The relaxed volume is 5.8% smaller."], "notes_on_the_results": {"notes": ["Relaxed Rb: space group Im-3m, 1 atom in the primitive cell, 83.10 Å³ per atom, 1.71 g/cm³", "Neighbours: Rb has 8 Rb at 4.76 Å [cube].", "Formation energy: 0.000 eV per atom, from bcc Rb (space group Im-3m).", "Magnetism: no moments survive from a start with parallel spins. The first, coarse run had moments, which died in the relaxation.", "Band gap (optB88-vdW): none, so it is a metal. The density of states at the Fermi level, averaged over about 0.1 eV, is 0.90 per eV per atom."]}, "run_times": {"this_calculation": ["VASP, optB88-vdW single point (1 atom, 4×4×4 k-mesh, spin-polarised, light settings): 14 s on 16 vCPUs (AMD EPYC).", "The learned potential PET-OMat, finite-difference Hessian to precondition DFT's relaxation, 3 runs (1 atom): 9 to 10 s each on 4 vCPUs (Intel Xeon), summing to 28 s.", "VASP, optB88-vdW relaxation, 3 runs (1 atom): from 82 s to 1.9 min (both of those: 8×8×8 k-mesh, spin-polarised, 5 steps) on 16 vCPUs (AMD EPYC), summing to 5.2 min.", "VASP, optB88-vdW single point with band energies (1 atom, 8×8×8 k-mesh, bands at 68 k-points): 55 s on 16 vCPUs (AMD EPYC).", "Together these used 1.7 vCPU-hours."]}}